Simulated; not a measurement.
{"formula": "Y2Ge2O7", "space_group": "P4_32_12", "property": "surface energy and band edges", "of": {"face": "(0 0 1)", "termination": "half a plane of Y2Ge2O2, with O at 0.68 Å beneath it as cut"}, "method": {"name": "r²SCAN on a slab, with HSE06 for the band edges that are marked so", "program": "dft", "known_error": "In our tests on ten faces, ionisation energies were on average 0.4 eV off in HSE06 and 0.8 in r²SCAN, and up to 1.1 and 1.7 too low (MgO), and seven faces' affinities 0.3 and 0.4 eV off on average, and up to 0.9 and 1.2; the surface energy is untested."}, "notes": ["Those differ slightly, which adds to the error of any difference between the runs, and can by itself fail a check.", "The cut parts groups that share a corner in the crystal, and leaves the bridging O on only one of them. Such a face may bond again in a way that wasn't found, and lie much lower.", "The band edges are the crystal's own, and leave out the face's states in the gap.", "The cut leaves half of one plane on each side, and a face that ends in a whole plane can have very different values.", "The cut breaks 17.2 Y–O (2.28 to 2.56 Å) and 4.3 Ge–O (1.77 Å) bonds per nm², for the two new faces together.", "The slab is bare and stoichiometric. A learned potential (PET-OMat) chose its cut and starting positions, from which r²SCAN relaxed it, with its middle held. A reconstruction may have been missed.", "The remaining notes are on the crystal's structure and ground state.", "A real form can lie above another if it is made at high pressure or temperature. DFT can also misrank two forms, as r²SCAN puts rutile above anatase, and hcp Co above bcc.", "The gap in r²SCAN is typically 20 to 30% too narrow, by our tests."], "caution": "Some of these results are doubtful; see the notes after them.", "values": {"surface_energy_J_per_m2": 1.18, "ionisation_energy_eV": 6.49, "electron_affinity_eV": 1.79, "ionisation_energy_hse06_eV": 7.26, "electron_affinity_hse06_eV": 1.44, "gap_at_face_eV": 4.19, "filled_surface_states_above_valence_top_eV": 0.51, "tensile_surface_stress_averaged_over_directions_N_per_m": -1.3, "outer_atoms_move_out_from_slab_middle_A": {"Ge": -0.67, "O": 0.32, "Y": -0.47}}, "structure": {"cell": {"a": 6.814, "c": 12.411}, "sites": [["Y", "8b", 0.1243, 0.3527, 0.385], ["Ge", "8b", 0.0993, 0.1527, 0.8696], ["O", "4a", 0.196, 0.196, 0], ["O", "8b", 0.0313, 0.077, 0.6264], ["O", "8b", 0.0627, 0.6619, 0.3214], ["O", "8b", 0.143, 0.3151, 0.205]], "relaxed_in": "r²SCAN", "starting_structure": "a measured one from the Crystallography Open Database", "slab": {"atoms": 88, "thickness_A": 24.8, "surface_cell": {"a": 6.81, "b": 6.81, "gamma": 90.0}}}, "ground_state": {"method": "r²SCAN", "program": "dft", "energy_above_hull_meV_per_atom": 8, "magnetic_order": "none"}, "notes_on_the_results": {"notes": ["Relaxing forms new Ge–O bonds of 1.93 Å in place of severed ones.", "It moves Y atoms by up to 1.3 Å, so the values are of a face that has rearranged, and may no longer end as it was cut.", "The surface stress isn't converged with thickness: a thinner slab gives -1.6 N/m.", "The remaining notes are on the crystal's structure and ground state.", "The crystal lies 8 meV per atom above another structure of this formula, one from the Materials Project in space group Fd-3m."]}, "run_times": {"this_property": ["The learned potential PET-OMat, first guess at the structure, which DFT may not use (44 atoms): 8 s on 4 vCPUs (Intel Xeon).", "The learned potential PET-OMat, screening and relaxations of candidate slabs, 4 runs: from 2.9 min (at most 128 atoms, 1 face) to 11 min (at most 200 atoms, 9 faces) on 16 vCPUs (Intel Xeon), summing to 22 min.", "r²SCAN relaxation in a fixed cell, 5 runs (cell with vacuum): from 21 s (44 atoms, 9 k-points, 6 steps) to 3.8 min (132 atoms, 6 k-points, 8 steps) on 16 vCPUs, summing to 8.8 min.", "r²SCAN single point, 6 runs (cell with vacuum): from 14 s (44 atoms, 9 k-points) to 59 s (132 atoms, 6 k-points) on 16 vCPUs (AMD EPYC), summing to 3.1 min.", "r²SCAN single point, 4 runs (44 atoms): from 17 s (18 k-points) to 35 s (30 k-points) on 4 vCPUs (AMD EPYC), summing to 1.8 min.", "r²SCAN single point with band energies, 2 runs (cell with vacuum): 81 s (88 atoms, 9 k-points, bands at 16 k-points) and 2.9 min (132 atoms, 6 k-points, bands at 14 k-points) on 16 vCPUs (AMD EPYC).", "r²SCAN single point with band energies, 2 runs (44 atoms, bands at 1 k-point): 14 s (8 k-points) and 22 s (18 k-points) on 4 vCPUs (AMD EPYC).", "HSE06 single point (44 atoms, 8 k-points): 29 s on 16 vCPUs (AMD EPYC).", "HSE06 single point, 2 runs (cell with vacuum): 8.1 min (44 atoms, 4 k-points) and 20 min (88 atoms, 2 k-points) on 16 vCPUs (AMD EPYC).", "Together these used 18 vCPU-hours.", "These runs were for 3 cuts of its faces together."]}}